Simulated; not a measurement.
{"formula": "TlFe(AsO4)2", "space_group": "I-4m2", "property": "Bader charges", "method": {"name": "r²SCAN+U (U = 2.5 eV on Fe), with Bader's analysis of the density", "program": "our DFT code", "known_error": "In our tests on over 100 crystals, our DFT code's and VASP's mean charges of an element differed by 0.01 e in the median, and by about 0.3 e at most, in perchlorates, where our DFT code's match a calculation with all the electrons."}, "notes": ["A Bader charge is not an oxidation state: in a salt it's usually smaller, and in an alloy it also counts how the atoms share the space.", "Our own script averages the atoms' charges, and gives any maximum of the density on a bond between two like atoms of a non-metal or metalloid to those atoms.", "The values leave out spin–orbit coupling.", "The remaining notes are on the crystal's structure and ground state.", "In our tests on oxides, the gap in r²SCAN with a U missed measured ones by 0.5 eV on average, and was about as often too wide as too narrow.", "r²SCAN+U can choose the wrong magnetic order, or give one to a crystal that really has none."], "structure": {"cell": {"a": 6.809, "c": 6.17}, "sites": [["Tl", "2a", 0, 0, 0], ["Fe", "2c", 0, 0.5, 0.25], ["As", "2b", 0, 0, 0.5], ["As", "2d", 0, 0.5, 0.75], ["O", "8i", 0.1918, 0, 0.6757], ["O", "8i", 0.3222, 0, 0.0596]], "relaxed_in": "r²SCAN+U (U = 2.5 eV on Fe)", "starting_structure": "a calculated one from the Alexandria database"}, "values": {"mean_charges_e": {"Tl": 1.87, "Fe": 2.04, "As": 2.81, "O": -1.19}, "mean_basin_volumes_Å3": {"Tl": 13.3, "Fe": 8.0, "As": 7.8, "O": 13.3}}, "ground_state": {"method": "r²SCAN+U", "program": "our DFT code", "energy_above_hull_meV_per_atom": 91, "magnetic_order": "antiferromagnetic"}, "run_times": {"this_property": ["Our DFT code, r²SCAN+U single point with Bader charges (24 atoms, 128 k-points, spin-polarised): 32 s on 16 vCPUs (AMD EPYC)."]}}